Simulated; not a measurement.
{"material": "amorphous Y₀.₇Sc₀.₃O₁.₀₉N₀.₂₇ on Ge", "family": "amorphous insulators on silicon, germanium and other cubic channels", "design": {"channel": "Ge", "host": "Y", "guest": "Sc", "share": 0.3, "nitrogen": 0.2}, "what": "one periodic stack of amorphous Y₀.₇Sc₀.₃O₁.₀₉N₀.₂₇ and Ge(001), with two interfaces", "formula": "Sc16Y37Ge88N17O70", "method": "A stack is periodic, with two abrupt interfaces on Ge(001), and has no native oxide, interlayer, hydrogen or fixed charge. The insulator has just enough extra anions to take the electrons of the faces' cut bonds. The insulator was melted and quenched between the faces by the learned potential PET-MAD, with every mass set to 25 u, under restraints that keep the channel whole, its back bonds free of anions, the anions apart and the film unpolarised. Then r²SCAN relaxed it for up to about eight steps at one k-point, with the channel's inner planes held, and lined up the two sides by the potentials at their atoms. The insulator's edges are medians over 6 cells of the glass alone, which PET-MAD quenched and r²SCAN relaxed. They are from PBE0 with 1/ε∞ of exact exchange, in one snapshot of PET-MAD's zero-point and 300 K vibrations. The channel's edges are HSE06's at r²SCAN's lattice, with the valence edge raised as spin–orbit coupling raises r²SCAN's. The code is our DFT code, but for the channel's lattice and spin–orbit shift and the glass's ε∞, which are VASP's.", "check_against_measurements": {"summary": "This method failed its check, against internal photoemission from one group on 12 channels and photoemission from seven groups on silicon. Between channels, a change in the insulator's conduction edge over the channel's valence edge was 0.68 eV off (root mean square), where 0.5 was allowed and predicting no change gives 0.70. A change of insulator was 0.69 eV off for electrons, against 0.64, and 0.87 for holes, against 0.92. Without silica, both were about twice as far off as predicting no change. Against internal photoemission, the conduction edges of insulators other than silica lay 0.5 eV too low on silicon, on average, and 0.5 eV too high on germanium. Barriers for holes were 0.7 eV too high on average, and Al₂O₃'s and HfO₂'s on silicon 0.9 to 2.3 eV too high. Nine of the alloy channels weren't compared, SiGe among them. The channel's gap, which the barrier for electrons subtracts, is unchecked, as are the density, the permittivity and the bonds.", "properties": {}}, "caveats": ["The potential feels no long-range field, and it sets where the ions near the interface end up, and so the interface's dipole. Melting eight pairs again in r²SCAN moved their mean barriers by up to 0.7 eV, and the standard errors leave that out.", "A stack has a gap if r²SCAN gives it over 0.3 eV at its one k-point. The others are averaged in, and the mean is unsound if they are the majority.", "By our own rule, a cell is partly crystallised if its cations' strongest Bragg peak is over half a perfect crystal's. Glassy ones have 0.15 to 0.4 of it, and some lie between.", "The hybrid's gaps of these glasses can miss those of real films by about 2 eV either way. Silica's is 9.9 eV against a measured 8.9 (Afanas'ev and Stesmans, 2000)."], "this_stack": {"electron_barrier_ev": 2.153, "hole_barrier_ev": 1.416, "r2scan_gap_at_one_k_point_ev": 0.156}, "mean_of_all_stacks": {"electron_barrier_ev": 1.986, "hole_barrier_ev": 1.583, "percent_with_a_gap": 50.0}, "partly_crystallised": false, "strongest_bragg_peak_of_the_cations": 0.199, "mean_atom_of_the_channel_faces": {"bonds_to_insulator_anions": 1.75, "bonds_to_insulator_cations": 0.0, "bonds_along_the_face": 0.25, "share_with_under_four_bonds": 0.0}, "largest_force_left_ev_angstrom": 0.922, "quench_ps": 13.8, "structure_from_learned_potential": {"lattice_angstrom": [[11.361, 0.0, 0.0], [0.0, 11.361, 0.0], [0.0, 0.0, 32.902]], "sites_fractional": [["Ge", 0.0055, 0.0206, 0.4317], ["Ge", 0.2174, 0.2318, 0.431], ["Ge", 0.0417, 0.543, 0.4285], ["Ge", 0.2099, 0.7019, 0.4317], ["Ge", 0.5234, 0.0174, 0.4357], ["Ge", 0.7226, 0.2292, 0.4348], ["Ge", 0.5069, 0.5247, 0.4343], ["Ge", 0.751, 0.7132, 0.4388], ["Ge", 0.1221, 0.3787, 0.3876], ["Ge", 0.3706, 0.118, 0.3923], ["Ge", 0.124, 0.8726, 0.3932], ["Ge", 0.3679, 0.6238, 0.3875], ["Ge", 0.619, 0.3755, 0.3924], ["Ge", 0.8648, 0.1273, 0.3879], ["Ge", 0.6379, 0.8712, 0.394], ["Ge", 0.876, 0.6199, 0.3875], ["Ge", 0.9951, 0.2512, 0.346], ["Ge", 0.2496, 0.9956, 0.3473], ["Ge", 0.9984, 0.7532, 0.3465], ["Ge", 0.2497, 0.4967, 0.3442], ["Ge", 0.4934, 0.2493, 0.3482], ["Ge", 0.7477, 0.9963, 0.3459], ["Ge", 0.5025, 0.7544, 0.3481], ["Ge", 0.7471, 0.494, 0.3463], ["Ge", 0.125, 0.125, 0.3021], ["Ge", 0.375, 0.375, 0.3021], ["Ge", 0.125, 0.625, 0.3021], ["Ge", 0.375, 0.875, 0.3021], ["Ge", 0.625, 0.125, 0.3021], ["Ge", 0.875, 0.375, 0.3021], ["Ge", 0.625, 0.625, 0.3021], ["Ge", 0.875, 0.875, 0.3021], ["Ge", 0.0, 0.0, 0.259], ["Ge", 0.25, 0.25, 0.259], ["Ge", 0.0, 0.5, 0.259], ["Ge", 0.25, 0.75, 0.259], ["Ge", 0.5, 0.0, 0.259], ["Ge", 0.75, 0.25, 0.259], ["Ge", 0.5, 0.5, 0.259], ["Ge", 0.75, 0.75, 0.259], ["Ge", 0.125, 0.375, 0.2158], ["Ge", 0.375, 0.125, 0.2158], ["Ge", 0.125, 0.875, 0.2158], ["Ge", 0.375, 0.625, 0.2158], ["Ge", 0.625, 0.375, 0.2158], ["Ge", 0.875, 0.125, 0.2158], ["Ge", 0.625, 0.875, 0.2158], ["Ge", 0.875, 0.625, 0.2158], ["Ge", 0.0, 0.25, 0.1726], ["Ge", 0.25, 0.0, 0.1726], ["Ge", 0.0, 0.75, 0.1726], ["Ge", 0.25, 0.5, 0.1726], ["Ge", 0.5, 0.25, 0.1726], ["Ge", 0.75, 0.0, 0.1726], ["Ge", 0.5, 0.75, 0.1726], ["Ge", 0.75, 0.5, 0.1726], ["Ge", 0.125, 0.125, 0.1295], ["Ge", 0.375, 0.375, 0.1295], ["Ge", 0.125, 0.625, 0.1295], ["Ge", 0.375, 0.875, 0.1295], ["Ge", 0.625, 0.125, 0.1295], ["Ge", 0.875, 0.375, 0.1295], ["Ge", 0.625, 0.625, 0.1295], ["Ge", 0.875, 0.875, 0.1295], ["Ge", 0.0022, 0.9971, 0.0838], ["Ge", 0.2485, 0.2487, 0.0845], ["Ge", 0.0013, 0.4993, 0.0867], ["Ge", 0.2534, 0.7442, 0.0852], ["Ge", 0.4992, 0.0002, 0.088], ["Ge", 0.7522, 0.2472, 0.0881], ["Ge", 0.5, 0.5011, 0.0843], ["Ge", 0.7497, 0.7488, 0.0845], ["Ge", 0.122, 0.3753, 0.0414], ["Ge", 0.3724, 0.1148, 0.0441], ["Ge", 0.1259, 0.8636, 0.0419], ["Ge", 0.3767, 0.622, 0.0384], ["Ge", 0.6343, 0.3747, 0.0451], ["Ge", 0.8745, 0.129, 0.0425], ["Ge", 0.6196, 0.8775, 0.0443], ["Ge", 0.873, 0.6163, 0.0424], ["Ge", 0.9514, 0.2963, 0.0027], ["Ge", 0.274, 0.9656, 0.9998], ["Ge", 0.0143, 0.7195, 0.9993], ["Ge", 0.2248, 0.5158, 0.9947], ["Ge", 0.5131, 0.2381, 0.0073], ["Ge", 0.7214, 0.025, 0.0019], ["Ge", 0.4887, 0.7706, 0.9977], ["Ge", 0.7907, 0.4526, 0.0001], ["Y", 0.5631, 0.0768, 0.5266], ["N", 0.2546, 0.4361, 0.554], ["O", 0.6903, 0.7941, 0.7943], ["O", 0.5845, 0.7546, 0.6342], ["O", 0.4383, 0.5802, 0.7164], ["O", 0.6133, 0.1349, 0.9814], ["O", 0.2688, 0.0743, 0.6412], ["O", 0.5484, 0.9863, 0.795], ["Y", 0.8237, 0.5232, 0.6881], ["O", 0.8587, 0.8672, 0.7259], ["Y", 0.3479, 0.1044, 0.861], ["Y", 0.6199, 0.0773, 0.9113], ["N", 0.3142, 0.564, 0.6429], ["Y", 0.7279, 0.971, 0.7587], ["O", 0.4578, 0.6588, 0.558], ["Y", 0.1623, 0.465, 0.6158], ["Y", 0.0227, 0.7572, 0.7263], ["O", 0.3232, 0.0541, 0.7314], ["N", 0.177, 0.1083, 0.8126], ["N", 0.0441, 0.9336, 0.6359], ["O", 0.8971, 0.632, 0.7857], ["O", 0.6961, 0.3774, 0.7056], ["Y", 0.3144, 0.2102, 0.6825], ["Y", 0.7351, 0.7895, 0.6772], ["O", 0.7632, 0.4609, 0.9452], ["Sc", 0.0882, 0.9624, 0.8488], ["O", 0.4831, 0.2111, 0.8953], ["Y", 0.7849, 0.0513, 0.6013], ["O", 0.0073, 0.1144, 0.8801], ["O", 0.1226, 0.6564, 0.5798], ["Y", 0.3511, 0.8247, 0.9057], ["O", 0.5211, 0.4099, 0.6121], ["Sc", 0.8327, 0.4737, 0.5033], ["N", 0.376, 0.8649, 0.9737], ["O", 0.0882, 0.8413, 0.8006], ["O", 0.0824, 0.9571, 0.7259], ["Y", 0.5097, 0.7444, 0.7486], ["O", 0.4644, 0.9486, 0.4806], ["O", 0.89, 0.998, 0.8017], ["O", 0.7209, 0.5572, 0.6305], ["Sc", 0.865, 0.3462, 0.9095], ["O", 0.4784, 0.9657, 0.884], ["O", 0.9422, 0.1505, 0.6397], ["O", 0.7466, 0.9747, 0.9522], ["O", 0.1451, 0.2346, 0.7287], ["O", 0.7213, 0.9676, 0.867], ["O", 0.7541, 0.992, 0.6643], ["O", 0.5941, 0.6605, 0.4433], ["N", 0.8968, 0.1511, 0.7224], ["N", 0.6212, 0.1275, 0.4589], ["Y", 0.3108, 0.7104, 0.6014], ["Sc", 0.0215, 0.1061, 0.7651], ["Y", 0.5154, 0.9551, 0.649], ["N", 0.9335, 0.2392, 0.8094], ["O", 0.944, 0.9883, 0.4788], ["Sc", 0.8525, 0.1086, 0.8477], ["O", 0.4855, 0.4574, 0.8802], ["O", 0.5382, 0.5912, 0.7941], ["Sc", 0.1069, 0.1554, 0.93], ["O", 0.0146, 0.5048, 0.4806], ["Y", 0.2583, 0.9108, 0.7752], ["Y", 0.5281, 0.5639, 0.6544], ["Y", 0.5583, 0.4453, 0.7462], ["O", 0.001, 0.4171, 0.8799], ["O", 0.4378, 0.2183, 0.8125], ["Y", 0.4835, 0.7431, 0.4984], ["Y", 0.7072, 0.1937, 0.6826], ["Sc", 0.8096, 0.2936, 0.765], ["O", 0.3135, 0.794, 0.7264], ["O", 0.9073, 0.3663, 0.5426], ["O", 0.2636, 0.7071, 0.4835], ["O", 0.5896, 0.8926, 0.7132], ["Y", 0.9397, 0.1895, 0.512], ["Y", 0.1088, 0.1119, 0.6096], ["Y", 0.8263, 0.8681, 0.5193], ["Y", 0.0271, 0.489, 0.7812], ["O", 0.1927, 0.0479, 0.9646], ["O", 0.7972, 0.0731, 0.5354], ["Sc", 0.2671, 0.632, 0.7011], ["O", 0.926, 0.4096, 0.7336], ["O", 0.9475, 0.4339, 0.6424], ["Y", 0.2187, 0.9179, 0.676], ["Sc", 0.0781, 0.2651, 0.8456], ["N", 0.7139, 0.2332, 0.615], ["Sc", 0.2694, 0.2622, 0.5333], ["O", 0.665, 0.6308, 0.7122], ["O", 0.36, 0.8543, 0.6366], ["O", 0.2321, 0.239, 0.8957], ["N", 0.7522, 0.6729, 0.8688], ["N", 0.8289, 0.6876, 0.4843], ["Y", 0.5828, 0.3139, 0.8452], ["Y", 0.6181, 0.5938, 0.9097], ["Y", 0.2662, 0.2644, 0.7781], ["O", 0.413, 0.3107, 0.7362], ["Y", 0.1181, 0.5557, 0.9092], ["O", 0.1104, 0.1736, 0.546], ["O", 0.2549, 0.458, 0.944], ["O", 0.2349, 0.9508, 0.8786], ["O", 0.9281, 0.77, 0.9599], ["Sc", 0.9962, 0.7679, 0.6205], ["O", 0.1325, 0.5895, 0.7406], ["N", 0.8414, 0.8117, 0.5847], ["N", 0.45, 0.2331, 0.5484], ["O", 0.4959, 0.7193, 0.8776], ["O", 0.0909, 0.1473, 0.4498], ["N", 0.5119, 0.1525, 0.671], ["Y", 0.8868, 0.802, 0.8175], ["Sc", 0.9342, 0.0057, 0.6841], ["Y", 0.1598, 0.5725, 0.5208], ["O", 0.7065, 0.5094, 0.544], ["O", 0.7395, 0.2254, 0.8812], ["O", 0.1714, 0.3922, 0.8139], ["O", 0.4459, 0.327, 0.9713], ["N", 0.9719, 0.2622, 0.9501], ["O", 0.8104, 0.309, 0.4708], ["Sc", 0.7192, 0.5965, 0.8101], ["O", 0.1674, 0.2902, 0.643], ["Sc", 0.5362, 0.2262, 0.6097], ["O", 0.3983, 0.7952, 0.8069], ["Y", 0.4932, 0.1225, 0.7516], ["Y", 0.6787, 0.6934, 0.5785], ["Sc", 0.5731, 0.8684, 0.8386], ["Y", 0.0059, 0.2876, 0.6851], ["Y", 0.7921, 0.4011, 0.5969], ["O", 0.9597, 0.864, 0.8742], ["O", 0.5839, 0.0326, 0.5912], ["O", 0.5813, 0.7092, 0.9602], ["Y", 0.4645, 0.4484, 0.5502], ["Y", 0.8161, 0.8276, 0.9131], ["O", 0.6359, 0.8236, 0.5253], ["N", 0.6962, 0.4105, 0.7997], ["O", 0.2713, 0.2963, 0.4743], ["O", 0.6781, 0.1654, 0.7539], ["Sc", 0.3787, 0.3444, 0.9178], ["O", 0.4614, 0.5217, 0.4848], ["O", 0.1422, 0.7343, 0.6709], ["N", 0.1121, 0.6152, 0.9749], ["O", 0.9091, 0.6965, 0.6732], ["Y", 0.3902, 0.6196, 0.837], ["O", 0.2468, 0.6625, 0.8808]]}, "structure_after_r2scan": {"lattice_angstrom": [[11.361, 0.0, 0.0], [0.0, 11.361, 0.0], [0.0, 0.0, 32.902]], "sites_fractional": [["Ge", 0.0142, 0.0252, 0.4308], ["Ge", 0.2243, 0.237, 0.4292], ["Ge", 0.0479, 0.5482, 0.4276], ["Ge", 0.2166, 0.7056, 0.431], ["Ge", 0.5294, 0.0205, 0.4367], ["Ge", 0.7298, 0.2309, 0.4345], ["Ge", 0.5135, 0.5301, 0.4355], ["Ge", 0.755, 0.722, 0.4369], ["Ge", 0.1232, 0.3807, 0.3864], ["Ge", 0.3756, 0.12, 0.3914], ["Ge", 0.1283, 0.8743, 0.3928], ["Ge", 0.3733, 0.624, 0.3879], ["Ge", 0.6231, 0.3777, 0.3934], ["Ge", 0.8699, 0.1283, 0.388], ["Ge", 0.6366, 0.8737, 0.392], ["Ge", 0.8816, 0.6218, 0.3862], ["Ge", 0.9967, 0.2522, 0.3456], ["Ge", 0.2521, 0.9973, 0.3471], ["Ge", 0.0017, 0.7559, 0.346], ["Ge", 0.2525, 0.4992, 0.3442], ["Ge", 0.4978, 0.2519, 0.3482], ["Ge", 0.7504, 0.9991, 0.3458], ["Ge", 0.5028, 0.7544, 0.3475], ["Ge", 0.7483, 0.4965, 0.3466], ["Ge", 0.125, 0.125, 0.3021], ["Ge", 0.375, 0.375, 0.3021], ["Ge", 0.125, 0.625, 0.3021], ["Ge", 0.375, 0.875, 0.3021], ["Ge", 0.625, 0.125, 0.3021], ["Ge", 0.875, 0.375, 0.3021], ["Ge", 0.625, 0.625, 0.3021], ["Ge", 0.875, 0.875, 0.3021], ["Ge", 0.0, 0.0, 0.259], ["Ge", 0.25, 0.25, 0.259], ["Ge", 0.0, 0.5, 0.259], ["Ge", 0.25, 0.75, 0.259], ["Ge", 0.5, 0.0, 0.259], ["Ge", 0.75, 0.25, 0.259], ["Ge", 0.5, 0.5, 0.259], ["Ge", 0.75, 0.75, 0.259], ["Ge", 0.125, 0.375, 0.2158], ["Ge", 0.375, 0.125, 0.2158], ["Ge", 0.125, 0.875, 0.2158], ["Ge", 0.375, 0.625, 0.2158], ["Ge", 0.625, 0.375, 0.2158], ["Ge", 0.875, 0.125, 0.2158], ["Ge", 0.625, 0.875, 0.2158], ["Ge", 0.875, 0.625, 0.2158], ["Ge", 0.0, 0.25, 0.1726], ["Ge", 0.25, 0.0, 0.1726], ["Ge", 0.0, 0.75, 0.1726], ["Ge", 0.25, 0.5, 0.1726], ["Ge", 0.5, 0.25, 0.1726], ["Ge", 0.75, 0.0, 0.1726], ["Ge", 0.5, 0.75, 0.1726], ["Ge", 0.75, 0.5, 0.1726], ["Ge", 0.125, 0.125, 0.1295], ["Ge", 0.375, 0.375, 0.1295], ["Ge", 0.125, 0.625, 0.1295], ["Ge", 0.375, 0.875, 0.1295], ["Ge", 0.625, 0.125, 0.1295], ["Ge", 0.875, 0.375, 0.1295], ["Ge", 0.625, 0.625, 0.1295], ["Ge", 0.875, 0.875, 0.1295], ["Ge", 1.0, 0.9987, 0.0846], ["Ge", 0.2476, 0.2501, 0.0854], ["Ge", 0.0007, 0.4999, 0.0868], ["Ge", 0.25, 0.7469, 0.0856], ["Ge", 0.4997, 1.0, 0.0881], ["Ge", 0.7505, 0.2488, 0.088], ["Ge", 0.4984, 0.5026, 0.0848], ["Ge", 0.7487, 0.7495, 0.0849], ["Ge", 0.1209, 0.3746, 0.0414], ["Ge", 0.3712, 0.1168, 0.0451], ["Ge", 0.1225, 0.8676, 0.0421], ["Ge", 0.3724, 0.6236, 0.0394], ["Ge", 0.632, 0.3775, 0.0448], ["Ge", 0.873, 0.1294, 0.0423], ["Ge", 0.6178, 0.876, 0.0434], ["Ge", 0.8722, 0.6185, 0.0425], ["Ge", 0.9509, 0.2963, 0.0032], ["Ge", 0.2688, 0.9735, 0.0011], ["Ge", 0.0126, 0.7223, 1.0], ["Ge", 0.2212, 0.5192, 0.996], ["Ge", 0.5113, 0.2387, 0.0084], ["Ge", 0.7186, 0.0263, 0.0019], ["Ge", 0.4765, 0.7747, 0.9989], ["Ge", 0.7917, 0.4534, 0.0009], ["Y", 0.5645, 0.0898, 0.5265], ["N", 0.2573, 0.4418, 0.5527], ["O", 0.6993, 0.8051, 0.7942], ["O", 0.6021, 0.7666, 0.6325], ["O", 0.4423, 0.5985, 0.7147], ["O", 0.6111, 0.1364, 0.982], ["O", 0.2857, 0.0825, 0.6406], ["O", 0.5478, 0.9896, 0.7935], ["Y", 0.8308, 0.5286, 0.687], ["O", 0.8654, 0.8774, 0.7263], ["Y", 0.3562, 0.1164, 0.861], ["Y", 0.628, 0.0912, 0.9111], ["N", 0.3097, 0.5766, 0.6422], ["Y", 0.7321, 0.9782, 0.7607], ["O", 0.453, 0.6684, 0.5591], ["Y", 0.164, 0.4699, 0.6135], ["Y", 0.0287, 0.7717, 0.7258], ["O", 0.3323, 0.067, 0.7293], ["N", 0.1857, 0.1164, 0.8107], ["N", 0.0578, 0.9211, 0.6388], ["O", 0.9088, 0.6455, 0.7838], ["O", 0.71, 0.3825, 0.7087], ["Y", 0.3279, 0.2255, 0.6819], ["Y", 0.7418, 0.7978, 0.6789], ["O", 0.7656, 0.4686, 0.9461], ["Sc", 0.0963, 0.9776, 0.8498], ["O", 0.4909, 0.2246, 0.8945], ["Y", 0.7924, 0.0639, 0.6008], ["O", 0.0142, 0.1293, 0.8786], ["O", 0.1196, 0.6562, 0.5791], ["Y", 0.36, 0.8361, 0.9062], ["O", 0.5232, 0.4224, 0.613], ["Sc", 0.8431, 0.4709, 0.5017], ["N", 0.3694, 0.8737, 0.9746], ["O", 0.0949, 0.8537, 0.8005], ["O", 0.09, 0.9683, 0.7253], ["Y", 0.5086, 0.7622, 0.7504], ["O", 0.4709, 0.9539, 0.482], ["O", 0.9005, 0.0111, 0.801], ["O", 0.7302, 0.5633, 0.6293], ["Sc", 0.8712, 0.3576, 0.9102], ["O", 0.4874, 0.9786, 0.8841], ["O", 0.9621, 0.1272, 0.6355], ["O", 0.7464, 0.9799, 0.9518], ["O", 0.157, 0.253, 0.7266], ["O", 0.7287, 0.9821, 0.8655], ["O", 0.7607, 0.9992, 0.6631], ["O", 0.6027, 0.6635, 0.4444], ["N", 0.9063, 0.1606, 0.7198], ["N", 0.6293, 0.1286, 0.459], ["Y", 0.3049, 0.7254, 0.6021], ["Sc", 0.0256, 0.119, 0.7666], ["Y", 0.5292, 0.9672, 0.6484], ["N", 0.9429, 0.2527, 0.8077], ["O", 0.9552, 0.9955, 0.4785], ["Sc", 0.86, 0.1251, 0.8465], ["O", 0.4926, 0.4714, 0.8799], ["O", 0.5435, 0.6068, 0.7929], ["Sc", 0.1131, 0.167, 0.9295], ["O", 0.0177, 0.5119, 0.4795], ["Y", 0.2618, 0.9268, 0.7769], ["Y", 0.5364, 0.5828, 0.6527], ["Y", 0.5673, 0.4641, 0.7451], ["O", 0.0107, 0.4243, 0.8807], ["O", 0.4455, 0.23, 0.812], ["Y", 0.4888, 0.7476, 0.4994], ["Y", 0.7133, 0.2023, 0.684], ["Sc", 0.8128, 0.3104, 0.7642], ["O", 0.314, 0.8077, 0.7264], ["O", 0.9211, 0.3679, 0.5413], ["O", 0.2684, 0.7127, 0.4828], ["O", 0.5978, 0.9006, 0.7129], ["Y", 0.9521, 0.1912, 0.5102], ["Y", 0.1336, 0.124, 0.6072], ["Y", 0.8329, 0.8804, 0.5173], ["Y", 0.037, 0.501, 0.7781], ["O", 0.1894, 0.0623, 0.9671], ["O", 0.8096, 0.0796, 0.5349], ["Sc", 0.2771, 0.6461, 0.7003], ["O", 0.9378, 0.4184, 0.7312], ["O", 0.9599, 0.44, 0.6403], ["Y", 0.2418, 0.9367, 0.6796], ["Sc", 0.0857, 0.2823, 0.8457], ["N", 0.7295, 0.2462, 0.617], ["Sc", 0.2776, 0.2716, 0.5302], ["O", 0.6698, 0.6332, 0.7098], ["O", 0.3742, 0.8585, 0.6388], ["O", 0.2391, 0.2511, 0.8946], ["N", 0.7602, 0.6849, 0.8685], ["N", 0.8406, 0.7049, 0.4806], ["Y", 0.5899, 0.328, 0.8451], ["Y", 0.6221, 0.6063, 0.9095], ["Y", 0.2744, 0.2761, 0.7775], ["O", 0.4229, 0.3237, 0.7355], ["Y", 0.1275, 0.5639, 0.9095], ["O", 0.1259, 0.1775, 0.5442], ["O", 0.2585, 0.4645, 0.9454], ["O", 0.2419, 0.9661, 0.8805], ["O", 0.9265, 0.7779, 0.9611], ["Sc", 0.9952, 0.7583, 0.618], ["O", 0.1367, 0.6052, 0.736], ["N", 0.8568, 0.8201, 0.5829], ["N", 0.4554, 0.2444, 0.5481], ["O", 0.5065, 0.7355, 0.8754], ["O", 0.0998, 0.152, 0.4484], ["N", 0.5221, 0.165, 0.6696], ["Y", 0.9002, 0.8141, 0.8173], ["Sc", 0.9389, 0.0129, 0.6866], ["Y", 0.164, 0.578, 0.5191], ["O", 0.7263, 0.5206, 0.543], ["O", 0.7479, 0.2401, 0.8808], ["O", 0.1793, 0.4065, 0.8124], ["O", 0.4435, 0.3245, 0.9716], ["N", 0.9757, 0.2697, 0.9502], ["O", 0.8191, 0.308, 0.4709], ["Sc", 0.7268, 0.6138, 0.8099], ["O", 0.1751, 0.2927, 0.64], ["Sc", 0.5485, 0.2395, 0.61], ["O", 0.3948, 0.8037, 0.8062], ["Y", 0.5012, 0.1361, 0.7529], ["Y", 0.6945, 0.7008, 0.5775], ["Sc", 0.5841, 0.8799, 0.8404], ["Y", 0.0164, 0.2935, 0.6845], ["Y", 0.8072, 0.4111, 0.5954], ["O", 0.9706, 0.8742, 0.8743], ["O", 0.5931, 0.0492, 0.5905], ["O", 0.5574, 0.7094, 0.9592], ["Y", 0.4623, 0.4597, 0.5516], ["Y", 0.8257, 0.8388, 0.9122], ["O", 0.6458, 0.8236, 0.5254], ["N", 0.7025, 0.4251, 0.7988], ["O", 0.2777, 0.308, 0.4715], ["O", 0.6881, 0.1718, 0.7558], ["Sc", 0.3841, 0.3543, 0.9179], ["O", 0.4685, 0.5303, 0.4863], ["O", 0.1468, 0.7613, 0.6636], ["N", 0.1105, 0.6186, 0.9753], ["O", 0.9158, 0.7028, 0.6728], ["Y", 0.3977, 0.6316, 0.8374], ["O", 0.259, 0.6723, 0.8826]]}, "definitions": "The barrier for holes is the channel's valence edge less the insulator's, and that for electrons is the insulator's conduction edge less the channel's. By our own rule, the glass's valence edge passes over one filled level for every 20 anions, which in oxides usually puts it 0.2 to 0.7 eV under the highest, and with nitrogen can put it further. Its conduction edge passes over up to as many empty levels that are spread over fewer than ten atoms.", "run_times": ["r²SCAN and HSE06 on the channel's crystal in our DFT code (8 atoms): 44 s on 16 vCPUs (Intel Xeon).", "melt, quench and vibrations of the glass with PET-MAD, 6 runs (104 atoms): 2,181 to 2,234 s each on 4 vCPUs (AMD EPYC).", "r²SCAN relaxation of the glass in our DFT code, 6 runs (104 atoms): 133 to 477 s each on 16 vCPUs (AMD EPYC, Intel Xeon).", "levels of the glass in our DFT code, once with HSE06 and twice with dielectric-dependent PBE0, 6 runs (104 atoms): 210 to 479 s each on 16 vCPUs (AMD EPYC, Intel Xeon).", "melt and quench of the insulator on the channel with PET-MAD, 10 runs (228 atoms): 838 to 1,680 s each on 16 vCPUs (AMD EPYC).", "r²SCAN relaxation of the stack in our DFT code, 10 runs (228 atoms): 310 to 1,048 s each on 16 vCPUs (AMD EPYC, Intel Xeon)."]}